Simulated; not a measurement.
{"formula": "CdMnBr4", "space_group": "R-3m", "property": "orbital make-up of the electronic states", "method": {"name": "r²SCAN+U+rVV10 (U = 1.7 eV on Mn), with Löwdin's projections of the states", "program": "our DFT code", "known_error": "In our tests on eleven compounds of Cr to Ni, VASP's U, which acts on other orbitals than our DFT code's, gave the d states 1 to 9 points more of the valence edge, in one made the lowest empty state another band's, and moved the d states' centre up by up to 0.4 eV and the anion's p down by up to 0.6 in the five where those were compared, while another choice of orbitals often changes a share by 10 to 60% of itself."}, "notes": ["Our DFT code projects the states on free atoms' orbitals, made orthogonal by Löwdin's method, and our own script averages over energy, so counts and shares are approximate.", "A shell's centre is the mean energy of the middle 80% of its filled states, over all its element's atoms, and its marks are the means around their 10% and 90% points. Its count includes its share of the bonds, so a formally empty shell has one too.", "In our tests against measurement (in arXiv:1505.05245 and arXiv:2007.11150), r²SCAN put the d states of Zn and Cd 1.6 to 3.2 eV too high.", "Energies are from the valence-band top, and states are counted down to −12 eV, or −17 for Cd 4d and Br 4p. A shell may have gaps between its marks, so its centre is a mean and needn't be a level. Weight in a distant band can pull a mark far out, and the centre too.", "The U lowers the filled states of the shell that it acts on and raises the empty ones, so these figures depend on its size.", "The shares of the highest filled and the lowest empty state are means over any states that are degenerate with them. Those within 0.3 eV can differ, since a flatter band nearby can outweigh that state.", "These states are calculated without spin–orbit coupling, which would split Br 4p.", "The remaining notes are on the crystal's structure and ground state.", "In our tests on five chlorides and bromides, the gap in r²SCAN with a U was up to 1.5 eV too narrow.", "r²SCAN+U+rVV10 can choose the wrong magnetic order, or give one to a crystal that really has none."], "caution": "Some of these results are doubtful; see the notes after them.", "values": {"filled_shells": {"Cd 4d": {"electrons_per_atom": 10.0, "centre_eV": -7.51, "lower_mark_eV": -7.7, "upper_mark_eV": -7.3}, "Mn 3d": {"electrons_per_atom": 5.2, "centre_eV": -3.25, "lower_mark_eV": -4.2, "upper_mark_eV": -1.2}, "Br 4p": {"electrons_per_atom": 5.6, "centre_eV": -2.05, "lower_mark_eV": -3.9, "upper_mark_eV": -0.7}}, "shares_within_0.3_eV_of_the_valence_band_top_percent": {"Br 4p": 78, "Mn 3d": 21, "the rest": 1}, "shares_within_0.3_eV_of_the_conduction_band_bottom_percent": {"Br 4p": 23, "the rest": 77}, "shares_of_the_highest_filled_state_percent": {"Br 4p": 77, "Mn 3d": 22}, "shares_of_the_lowest_empty_state_percent": {"Br 4p": 20, "the rest": 80}, "other_spins_edge_below_the_valence_band_top_eV": 0.53, "other_spins_edge_above_the_conduction_band_bottom_eV": 0.15, "top_and_bottom_have_opposite_spins": false}, "structure": {"cell": {"a": 3.92, "c": 37.673}, "sites": [["Cd", "3a", 0, 0, 0], ["Mn", "3b", 0, 0, 0.5], ["Br", "6c", 0, 0, 0.2063], ["Br", "6c", 0, 0, 0.3757]], "relaxed_in": "r²SCAN+U+rVV10 (U = 1.7 eV on Mn)", "starting_structure": "a calculated one, made by putting other elements into a structure from the Materials Project or the Crystallography Open Database and relaxing it with the learned potential PET-OMat"}, "ground_state": {"method": "r²SCAN+U+rVV10", "program": "our DFT code", "energy_above_hull_meV_per_atom": 3, "magnetic_order": "ferromagnetic", "kind_of_order_is_decided_in_this_method": false}, "notes_on_the_results": {"notes": ["The rest of the states lies in shells that aren't named, such as most elements' outer s, or in no orbital, as between the atoms. At the conduction-band bottom it is so large that the named shells are a poor description. Most metals' empty p shells aren't projected on, so their neighbours' counts and shares take in part of that weight.", "The remaining notes are on the crystal's structure and ground state.", "The magnetic order is undecided, since the lowest states are too close to rank with confidence.", "The gap depends on the order: in r²SCAN+U+rVV10 and on the same k-points, another state, with opposed spins and no net moment, has a gap that is 0.07 eV wider."]}, "run_times": {"this_property": ["Our DFT code, r²SCAN+U+rVV10 single point with density of states (6 atoms, 8×8×8 k-mesh, 16×16×16 k-mesh for the density of states, spin-polarised): 56 s on 16 vCPUs (Intel Xeon)."]}}